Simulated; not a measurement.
{"formula": "Ti2Pd5", "space_group": "C2/c", "property": "relaxed structure and formation energy", "method": {"name": "r²SCAN", "program": "dft", "known_error": "On alloys and other crystals with few anions or none in our tests, it missed measured formation enthalpies by 0.05 eV per atom and volumes by 1.5% on average. Its competing phases and elements may have used any of our builds. Put on one zero, their energies agreed within 0.13 meV per atom in nine of ten, but about one magnetic run in fifty ended in another state."}, "notes": ["A learned potential took the relaxation's first steps, and DFT finished it. No distortion of lower symmetry was looked for, except any that an order of spins or orbitals brings, so the crystal may be unstable against one.", "The hull is built from a list of measured and predicted phases of these elements, in the same method. Most of those were relaxed by a learned potential and then loosely by DFT, which in a few left the potential's cell as it was.", "In our tests the cohesive energies of 22 transition metals missed by 0.4 eV per atom on average, and a compound carries its elements' errors in proportion.", "The states at the Fermi level are averaged over about 0.1 eV.", "A label such as Pd1 counts that element's sites, in the structure's order.", "The formation energy is relative to ω-Ti (lower in r²SCAN than its usual form) and fcc Pd (ferromagnetic in r²SCAN, unlike the real metal; the moments lower that metal by about 10 meV per Pd atom).", "Our list of phases has no other structure of this formula, so none was compared."], "structure": {"cell": {"a": 12.585, "b": 4.69, "c": 7.205, "beta": 95.25}, "sites": [["Ti", "8f", 0.0866, 0.1956, 0.1037], ["Pd", "4e", 0, 0.7079, 0.25], ["Pd", "8f", 0.1279, 0.3098, 0.4574], ["Pd", "8f", 0.2124, 0.1787, 0.82]], "relaxed_in": "r²SCAN", "before_relaxation": {"source": "a calculated one from the Alexandria database", "space_group": "C2/c", "cell": {"a": 12.667, "b": 4.747, "c": 7.244, "beta": 95.03}, "sites": [["Ti", "8f", 0.086, 0.1922, 0.1033], ["Pd", "4e", 0, 0.7057, 0.25], ["Pd", "8f", 0.1284, 0.312, 0.4571], ["Pd", "8f", 0.2123, 0.1761, 0.8201]]}}, "values": {"formation_energy_eV_per_atom": -0.562, "energy_above_hull_meV_per_atom": 92, "cohesive_energy_eV_per_atom": 4.83, "band_gap_eV": 0.0, "states_at_fermi_level_per_eV_per_atom": 0.71, "unenhanced_sommerfeld_coefficient_mJ_per_K2_per_mol_of_atoms": 1.67, "density_g_per_cm3": 9.85, "volume_Å3_per_atom": 15.13, "magnetic_order": "none", "dimensions_of_bonding": 3, "is_polar": false, "nearest_neighbours_Å": {"Ti–Pd": 2.61}, "neighbours": {"Ti": "10 Pd at 2.61 to 2.88 Å and 2 Ti at 3.12 and 3.17 Å", "Pd1": "6 Ti (2 at 2.72, 2 at 2.78 and 2 at 2.88 Å) and 6 Pd (2 at 2.73, 2 at 2.77 and 2 at 2.81 Å) [anticuboctahedron]", "Pd2": "4 Ti at 2.61 to 2.75 Å and 8 Pd at 2.75 to 3.13 Å", "Pd3": "3 Ti (1 at 2.61, 1 at 2.70 and 1 at 2.75 Å) and 9 Pd at 2.73 to 3.00 Å [anticuboctahedron]"}, "lowest_mixture_of_other_formulas": [{"formula": "TiPd3", "space_group": "P6_3/mmc", "share_of_atoms": 0.571, "formation_energy_eV_per_atom": -0.658, "structure_is_from": "the Materials Project"}, {"formula": "TiPd2", "space_group": "Immm", "share_of_atoms": 0.429, "formation_energy_eV_per_atom": -0.649, "structure_is_from": "the Materials Project"}], "energy_above_that_mixture_meV_per_atom": 92}, "notes_on_the_results": {"notes": ["No lower state came from starting with parallel or opposed spins."]}, "run_times": {"relaxation_and_ground_state": ["The learned potential PET-MAD, first guess at the structure, which DFT may not use (14 atoms): 13 s on 4 vCPUs (Intel Xeon).", "r²SCAN single point, 13 runs: from 16 s (14 atoms, 160 k-points, light settings) to 3.4 min (28 atoms, 80 k-points, spin-polarised, light settings) on 4 vCPUs (Intel Xeon), summing to 14 min.", "r²SCAN relaxation (14 atoms, 192 k-points, 5 steps): 27 s on 4 vCPUs (AMD EPYC 9R45).", "r²SCAN single point with band energies (14 atoms, 240 k-points, bands at 315 k-points): 96 s on 4 vCPUs (Intel Xeon 6975P-C).", "Together these used 65 vCPU-minutes."]}}